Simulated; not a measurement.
{"formula": "Y", "space_group": "Fmm2", "property": "a calculation that gave no result", "of": {"calculation": "the spins' linear response", "settings": {"transition": "Néel", "functional": "r2SCAN"}}, "method": {"name": "the spins' linear response, for the crystal as relaxed in r²SCAN", "program": "dft"}, "caution": "The crystal's structure or ground state is in some doubt; see the notes after the results.", "structure": {"cell": {"a": 3.691, "b": 17.63, "c": 6.181}, "sites": [["Y", "4a", 0, 0, 0], ["Y", "8c", 0, 0.1641, 0.3399]], "relaxed_in": "r²SCAN", "starting_structure": "a calculated one from the Open Quantum Materials Database"}, "ground_state": {"method": "r²SCAN", "program": "dft", "energy_above_hull_meV_per_atom": 49, "magnetic_order": "antiferromagnetic"}, "notes_on_the_results": {"notes": ["The calculation in r²SCAN gave no ordering temperature. The response couldn't be completed, as happens where a moment dies on the finer mesh or the state is unstable, so there are no values.", "The remaining notes are on the crystal's structure and ground state.", "Another structure of this formula, a measured one (COD 9010984) in space group P6_3/mmc, lies 49 meV per atom below the crystal.", "DFT often gives a metal weak moments that the real one lacks, so this one's may not be real.", "In its magnetic order, a distortion shifts atoms by up to 0.01 Å, which is averaged out in the structure that is given."]}, "run_times": {"this_calculation": ["r²SCAN single point (12 atoms, 64 k-points, spin-polarised, light settings): 43 s on 4 vCPUs (Intel Xeon).", "r²SCAN single point with exchange couplings, stopped by an error (12 atoms, 270 k-points, spin-polarised): 11 min on 16 vCPUs (Intel Xeon).", "Together these used 3.1 vCPU-hours."]}}